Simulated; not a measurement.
{"formula": "MgSb2F12", "space_group": "P-1", "property": "band gap under pressure", "method": {"name": "r²SCAN+rVV10, from cells of slightly less and more volume with the shape and atoms relaxed, at 0 K", "program": "dft", "known_error": "In our tests of r²SCAN on nine mostly stiff crystals without moments, the gap's dE/d ln V was on average 1.0 eV from the measured one and its dE/dP 7 meV per GPa, though a soft crystal's error per GPa can be many times that."}, "notes": ["Its molecules, chains or layers are only weakly bound to one another, so the modulus, and any slope per GPa, is rough.", "The slopes leave out spin–orbit coupling, which can change them.", "The remaining notes are on the crystal's structure and ground state.", "The gap of a halide in r²SCAN+rVV10 is typically 25 to 35% too narrow, by our tests."], "caution": "Some of these results are doubtful; see the notes after them.", "structure": {"cell": {"a": 4.933, "b": 5.337, "c": 8.507, "alpha": 74.33, "beta": 89.59, "gamma": 63}, "sites": [["Mg", "1a", 0, 0, 0], ["Sb", "2i", 0.2654, 0.5104, 0.7337], ["F", "2i", 0.0092, 0.7339, 0.8724], ["F", "2i", 0.0345, 0.2604, 0.4468], ["F", "2i", 0.0737, 0.26, 0.807], ["F", "2i", 0.4502, 0.7464, 0.0636], ["F", "2i", 0.4575, 0.7456, 0.7112], ["F", "2i", 0.4617, 0.7467, 0.3708]], "relaxed_in": "r²SCAN+rVV10", "starting_structure": "a guess, made by putting other elements into another crystal's structure, and relaxing or resizing it with learned potentials"}, "values": {"gap_slope_with_pressure_meV_per_GPa": 0.9, "gap_slope_with_log_volume_eV": -0.02, "least_direct_gap_slope_with_log_volume_eV": 0.05, "hydrostatic_bulk_modulus_GPa": 26.0}, "ground_state": {"method": "r²SCAN+rVV10", "program": "dft", "energy_above_hull_meV_per_atom": 0, "band_gap_eV": 5.54, "band_gap_with_spin_orbit_eV": 5.55, "magnetic_order": "none"}, "notes_on_the_results": {"notes": ["With 2% less and more volume (steps of 0.02 in ln V), and the shape and atoms relaxed, the pressure changes by +0.57 and −0.47 GPa, which is a bulk modulus of 26.0 GPa. Each 1% of volume changes a by 0.39%, b by 0.19% and c by 0.46%, and the angles too.", "The r²SCAN+rVV10 gap changes by +2 meV when squeezed and by +1 meV when stretched, so dE/d ln V is −0.02 eV and dE/dP is 0.9 meV per GPa. The two sides differ, so that slope is rough.", "The least direct gap changes by +1 meV when squeezed and by +3 meV when stretched, so its dE/d ln V is 0.05 eV and its dE/dP is −1.9 meV per GPa. The two sides differ, so that slope is rough.", "A slope of under 1 eV in the volume is within the method's error, so even its sign is unsure."]}, "run_times": {"this_property": ["r²SCAN+rVV10 relaxation in a fixed cell, 11 runs (15 atoms, 224 k-points): from 19 s (1 step) to 38 s (5 steps) on 16 vCPUs (AMD EPYC), summing to 5.2 min.", "r²SCAN+rVV10 single point with band energies, 3 runs (15 atoms, 60 k-points, bands at 88 k-points): 9 to 12 s each on 16 vCPUs (AMD EPYC), summing to 30 s.", "Together these used 92 vCPU-minutes."]}}